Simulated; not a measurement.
{"step": "CHCO* → CHC* + O*", "covered_by": "O*, 12 in the cell, or 11.8 a nm²", "face": "Ru(0001)", "about": "Part of a network of reactions for the thermal atomic layer deposition of Ru on itself. The slab was cut from the crystal at rev-vdW-DF2's lattice (a = 2.711, c = 4.276 Å), and is 6.4 Å thick, with its lowest 50% of atoms held. In rev-vdW-DF2's tests of this slab with Cl, CO and an adatom, a finer k-mesh than the energies' moved an energy of adsorption by up to 0.01 eV (0.5%), a wider cell (where the site was the same) by 0.01 eV (0.6%), and more held layers by 0.07 eV (3.3%), where the percentages are of those energies' mean size.", "method": "Plane-wave PAW DFT in our DFT code. rev-vdW-DF2 made the structures and vibrations, from starts that learned potentials proposed, and r²SCAN+rVV10, optB88-vdW and RPBE are single points on those structures. optB88-vdW is close kin to rev-vdW-DF2, so their agreement shows little. RPBE has no dispersion, so it binds large fragments too weakly, to the slab and to each other. A star marks what is adsorbed. Energies are electronic, with no zero-point energy unless they say so. PET-MAD ran with D3 dispersion. The slab is Ru64, with its lowest 32 atoms held, in a cell of 1.02 nm² by 22.5 Å, with a dipole correction. Its k-mesh is 2×2 shifted for structures and 3×3 shifted for energies, which are extrapolated from a Gaussian smearing of 0.2 eV. Each energy had a search for lower electronic states. rev-vdW-DF2's also tested for a magnet, and the other methods have spin only where it found one. In a bond or a structure the slab's atoms are marked (s) and the layer's (l), and z is from the slab's highest atom under the layer alone. Atoms count as bonded within 1.22 times the sum of their covalent radii plus 0.1 Å, and hollows of different stacking aren't told apart. Wavenumbers are with the slab held still, so by the reduced mass the stretch of a bond to one of its atoms is too low, by up to about half where that atom is much the lighter. The layer is held still too, so the stretch of a heavy atom's bond to one of its light atoms can be several times too low. The layer's copies are spectators, and whatever the equation names is added to them. Every structure has that same count, which stay whole on the slab but are arranged anew, and its energy is taken against the layer alone, as its own search arranged it, which needn't be the lowest way. What is added can squeeze the spectators into the rest of a small cell, which can cost more than on a wide face at this coverage. Only a metal atom that is added, bare or in a complex, may bond to spectators, and not if one of its ligands is their like. Any other bond to one counts as another species, and so as another step. Whether such a layer would form, or last at a process's temperature, isn't tested here. Each reactant and product is at its lowest found, in a cell of its own with the whole layer.", "the_layer_alone_in_rev-vdW-DF2": {"copies_by_their_bonds": {"O to 3 Ru": 12}}, "search": "The learned potential PET-MAD began 18 scans and 40 guesses with the bonds half made, tried tops in 64 further arrangements of the spectators, and refined the lowest. DFT tried 2 of its lowest paths, and a lower one may exist. Moves between sites, of the spectators too, are taken to be faster than the step.", "known_errors": ["Against 15 barriers of small molecules on Ru, Rh, Ir and NiAl, derived from measurements (three are those of functionals that match molecular beams, one of them RPBE), the mean absolute error was 0.41 eV (46% of the mean size) in rev-vdW-DF2, 0.50 (55%) in r²SCAN+rVV10, 0.35 (39%) in optB88-vdW and 0.16 (18%) in RPBE. On average rev-vdW-DF2 put the 7 from the gas 0.56 eV (77%) too low, the 5 splittings on the surface 0.29 eV (31%) too low and the 3 recombinations 0.28 eV (22%) too high. In rev-vdW-DF2, 29 differences between them of over 0.2 eV (0.87 on average) were 58% off, and 86% had the right sign. So rev-vdW-DF2 missed our pass mark (0.2 eV and 25%, with differences under 50% off and 85% right in sign). RPBE met it. Trends between faces are barely tested. No measured case had a halogen, a precursor or a large ligand, or was on Mo or a silicide.", "That check is of clean faces. Among spectators only two values were checked, water's binding among O on Ru and CO's barrier to burning among O on Rh (with 0.44 of a layer, against the measured 0.5), and the mean absolute error was 0.18 eV (20% of the mean size) in rev-vdW-DF2, 0.33 (37%) in r²SCAN+rVV10, 0.18 (21%) in optB88-vdW and 0.27 (30%) in RPBE. These are too few for a pass.", "A lower arrangement may exist. A fragment that is no step's reactant has seldom had such a start.", "Of 161 random states and tops on covered faces, a search twice as long from another seed found one lower by over 0.1 eV for 29 (18%), by 1.12 eV at most, and only a higher one for 25. It found one for 1 of the 2 that had none.", "In 14 random cases with no spin in the narrower cells, VASP's r²SCAN+rVV10 gave the saddles' heights over their two ends within 0.008 eV of this program's on average (1.0% of their mean size), and 0.04 eV at worst."], "outcome": "The top is a saddle that was converged on DFT's forces, with a negative curvature along its mode. DFT relaxations from its two sides gave the structures before and after it. Those could stop at 0.05 eV/Å, so either may be a shelf and no true minimum.", "top_above_the_reactants_eV": {"covered": {"rev-vdW-DF2": 2.47, "r²SCAN+rVV10": 2.46, "optB88-vdW": 2.6, "RPBE": 2.88, "range": "0.42 eV, 16% of their mean size (0.14 eV without RPBE)"}, "clean": {"rev-vdW-DF2": 1.3, "r²SCAN+rVV10": 1.39, "optB88-vdW": 1.25, "RPBE": 1.41}}, "top_above_the_products_eV": {"covered": {"rev-vdW-DF2": 1.73, "r²SCAN+rVV10": 1.89, "optB88-vdW": 1.74, "RPBE": 1.8, "range": "0.16 eV, 9% of their mean size (0.16 eV without RPBE)"}, "clean": {"rev-vdW-DF2": 2.14, "r²SCAN+rVV10": 2.37, "optB88-vdW": 2.1, "RPBE": 2.05}}, "reaction_energy_eV": {"covered": {"rev-vdW-DF2": 0.74, "r²SCAN+rVV10": 0.57, "optB88-vdW": 0.86, "RPBE": 1.08, "range": "0.51 eV, 63% of their mean size (0.29 eV without RPBE)", "signs": "agree"}, "clean": {"rev-vdW-DF2": -0.84, "r²SCAN+rVV10": -0.98, "optB88-vdW": -0.85, "RPBE": -0.65}}, "rise_of_the_top_from_the_clean_face_eV": {"rev-vdW-DF2": 2.59, "r²SCAN+rVV10": 2.54, "optB88-vdW": 2.62, "RPBE": 2.8, "range": "0.26 eV, 10% of their mean size (0.08 eV without RPBE)", "signs": "agree"}, "rates": {"about": "By transition-state theory, at kT/h over the highest in free energy of the top and the two sides, with no tunnelling, diffusion or count of equivalent paths. Where two fragments meet, a constant is per site, and is to be multiplied by both coverages. The adsorbate's atoms vibrate harmonically on a rigid slab, with imaginary modes and those under 50 cm⁻¹ raised to that, which understates the entropy of what is loosely bound. They leave out the layer's own vibrations and the entropy of its arrangements.", "°C": [200, 300, 400], "forward": {"rev-vdW-DF2_zero_point_change_to_the_top_eV": -0.07, "rev-vdW-DF2_prefactor_over_the_top_at_300_°C_per_s": "4.6e+11", "log10_rate_constant_per_s": {"rev-vdW-DF2": [-13.9, -9.5, -6.3], "r²SCAN+rVV10": [-13.8, -9.4, -6.2], "optB88-vdW": [-15.4, -10.7, -7.3], "RPBE": [-18.3, -13.1, -9.4], "range": [4.5, 3.7, 3.2], "range_without_RPBE": [1.6, 1.3, 1.1]}}, "backward": {"rev-vdW-DF2_zero_point_change_to_the_top_eV": -0.02, "rev-vdW-DF2_prefactor_over_the_top_at_300_°C_per_s": "5.5e+12", "log10_rate_constant_per_s": {"rev-vdW-DF2": [-5.4, -2.2, 0.0], "r²SCAN+rVV10": [-7.1, -3.6, -1.2], "optB88-vdW": [-5.6, -2.4, -0.1], "RPBE": [-6.1, -2.8, -0.5], "range": [1.7, 1.4, 1.2], "range_without_RPBE": [1.7, 1.4, 1.2]}}}, "in_rev-vdW-DF2": {"apart": {"CHCO*": "C to 2 Ru", "CHC*": "C to 3 Ru; C to 2 Ru", "O*": "O to 3 Ru"}, "along_the_path": {"before": {"eV_against_the_top_on_the_structures_mesh": -2.4, "parting_C3–O4_Å": 1.2, "bonded": "C to 2 Ru; C to 1 Ru"}, "top": {"eV_against_the_top_on_the_structures_mesh": 0.0, "parting_C3–O4_Å": 1.83, "bonded": "C to 3 Ru (×2); O to 2 Ru"}, "after": {"eV_against_the_top_on_the_structures_mesh": -1.36, "parting_C3–O4_Å": 2.68, "bonded": "C to 3 Ru (×2); O to 3 Ru"}}, "at_the_top": {"bonds_to_the_slab_Å": {"C1–Ru(s)": [2.09, 2.23, 2.46], "C3–Ru(s)": [2.0, 2.02, 2.39], "O4–Ru(s)": [2.02, 2.06]}, "own_bonds_Å": {"C1–H2": 1.09, "C1–C3": 1.38}, "bader_charge_e": -0.97, "bader_charges_e": {"C1": -0.28, "H2": 0.15, "C3": -0.14, "O4": -0.69}, "work_function_eV": {"the_layer_alone": 6.48, "with_it": 6.18}, "wavenumbers_cm-1": "475i 268 294 358 469 496 525 588 715 943 1275 3078", "to_the_nearest_spectators_Å": ["C3–O(l) 2.62", "C1–O(l) 2.90", "C3–O(l) 2.93"], "structure_Å": "C1 0.00 0.00 1.60; H2 0.02 -0.63 2.49; C3 -0.44 1.30 1.42; O4 -2.27 1.33 1.50; Ru(s) -1.41 0.41 -0.07; Ru(s) -0.03 -1.79 -0.10; Ru(s) 1.26 0.42 -0.02; Ru(s) -0.05 2.81 0.13; Ru(s) -2.72 2.79 0.12; O(l) -1.42 3.73 1.25; O(l) 2.60 1.23 1.20; O(l) 1.34 3.63 1.27"}}, "doubts": ["Some of these results are doubtful; see the notes after them."], "notes_on_the_results": {"doubts": ["In rev-vdW-DF2 1 of 5 starts of CHCO* didn't stay as they were. The lowest of those became CH* + CO*, 0.45 eV below the given state, which may be short-lived."]}, "run_times": ["a search for a fragment's layers with the learned potential PET-MAD (82 atoms): 707 s on 16 vCPUs (AMD EPYC).", "anneals by molecular dynamics, and relaxations with a learned potential, and not DFT (76 atoms): 113 s on one shared H100.", "relaxations with a learned potential, and not DFT (76 atoms): 1 s on one shared H100.", "rev-vdW-DF2 relaxation of a slab in our DFT code, 4 runs (76 atoms): 34 to 38 s each on 16 vCPUs (AMD EPYC).", "rev-vdW-DF2 single point on a slab in our DFT code, with a search for lower electronic states, 3 runs (76 to 80 atoms): 17 to 266 s each on 16 vCPUs (AMD EPYC).", "a search for a fragment's poses with the learned potential PET-MAD (68 atoms): 109 s on 16 vCPUs (AMD EPYC).", "a search for a step's saddles with the learned potential PET-MAD, 2 runs (68 to 80 atoms): 423 to 690 s each on 16 vCPUs (AMD EPYC).", "a search for a fragment's poses among spectators with the learned potential PET-MAD (80 atoms): 194 s on 16 vCPUs (Intel Xeon).", "rev-vdW-DF2 search for a saddle and its ends in our DFT code, with the learned potential PET-MAD choosing the steps (80 atoms): 601 s on 16 vCPUs (AMD EPYC).", "r²SCAN+rVV10 single point on a slab in our DFT code, with a search for lower electronic states, 2 runs (76 to 80 atoms): 132 to 176 s each on 16 vCPUs (AMD EPYC).", "optB88-vdW single point on a slab in our DFT code, with a search for lower electronic states, 2 runs (76 to 80 atoms): 44 to 47 s each on 16 vCPUs (AMD EPYC).", "RPBE single point on a slab in our DFT code, with a search for lower electronic states, 2 runs (76 to 80 atoms): 33 to 86 s each on 16 vCPUs (AMD EPYC, Intel Xeon).", "rev-vdW-DF2 force constants of an adsorbate by finite differences in our DFT code (80 atoms): 455 s on 16 vCPUs (AMD EPYC)."]}